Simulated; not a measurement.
{"material": "amorphous Ga₇₆Zn₂₄ oxide", "nominal_atomic_percent": {"Ga": 31.93, "O": 57.98, "Zn": 10.08}, "how_its_cells_were_made": "The learned potential PET-MAD-S 1.6 cooled 6 melts of about 100 atoms (starting temperature 2900 to 3300 K) at 64 to 74 K/ps, with its pressure corrected to DFT's, to 45% of their starting temperature, and then to 300 K in a few ps. VASP, in r²SCAN+rVV10 without spin, then relaxed each glass's atoms and volume at 0 K. Springs kept the hot anions from pairing. So fast a quench leaves more disorder than a real glass has, and the composition may really crystallise or unmix.", "cells": 6, "density": {"method": "The volume that VASP's r²SCAN+rVV10 gave after the learned potential's quench.", "known_error": "It was 4% from the measured density (root mean square) in 45 oxide glasses and dense films.", "g_per_cm3": 5.2}, "thermal_conductivity": {"method": "Calculated by the harmonic theory of Allen and Feldman, in r²SCAN+rVV10 without spin, by our plane-wave PAW DFT code. That relaxed each cell's atoms again at its volume, to 0.003 eV/Å, and found its force constants by perturbation theory, at 500 eV and Γ. They were interpolated to 4×4×4 wavevectors, with the long-ranged forces of the Born charges. A mode's diffusivity sums its couplings to the others by the heat flux, and we gave that sum's delta function a Gaussian's standard deviation of 1 to 1.1 meV, which is four spacings of the lower half of the modes. The modes have Bose–Einstein statistics, and the structure is frozen at every temperature. Anharmonicity, the long free paths of sound waves, any electrons' heat and a film's interfaces are left out.", "known_error": "It usually reads low, and it failed its check on films. For about 55 bulk oxide glasses at room temperature, it gave a median 0.8 of the measured value, and 0.65 to 1.1 for eight in ten. About a quarter of those were measured as diffusivities, which we multiplied by our own heat capacities. For 19 oxide and nitride films the median was 0.8 too, but that range was 0.5 to 1.6, and it predicted the changes between one laboratory's films no better than assuming none. In–Zn and In–Ga–Zn oxides read 0.45 to 0.75, and no oxide of Hf or Zr could be checked. Other temperatures are nearly unchecked, and the cold values can be much lower still, as Si₃N₄'s was at 100 K.", "numerical_tests": "In tests on three to fourteen oxide cells each, other k-points, a higher cutoff or HSE06 moved the value at 300 K by under 2%. Twice the atoms moved Al₂O₃'s by 2%, and SiO₂'s by −1 ± 8%. VASP's force constants, with our own sum, agreed within 3% in two cells.", "cautions": ["Some of these results are doubtful; see the notes after them."], "at_300_k_w_per_m_k": 0.823, "its_standard_error_over_the_cells": 0.007, "by_cell_at_300_k_w_per_m_k": {"1": 0.818, "2": 0.794, "3": 0.844, "4": 0.836, "5": 0.825, "6": 0.821}, "thermal_diffusivity_at_300_k_mm2_per_s": 0.322, "by_temperature_w_per_m_k": {"100 K": 0.472, "150 K": 0.617, "200 K": 0.712, "250 K": 0.777, "300 K": 0.823, "400 K": 0.879, "500 K": 0.911, "600 K": 0.93}, "notes_on_the_results": {"cautions": ["In cell 3, the Bragg reflections are near or over our limit for a glass, so there may be some crystalline order."]}}, "minimum_thermal_conductivity": {"method": "Cahill and Pohl's formula, for comparison, with the speeds of sound from Voigt's averages of VASP's r²SCAN+rVV10 elastic constants. For those a learned potential proposed how the ions follow a strain.", "known_error": "For about 75 oxides and nitrides, the value at 300 K was a median 1.0 times the measured one, and 0.7 to 1.6 for eight in ten. Such cells' Young's moduli average about a fifth under the measured ones, so the speeds are probably a tenth low.", "longitudinal_and_transverse_speeds_km_per_s": [5.2, 2.7], "at_300_k_w_per_m_k": 0.99, "at_high_temperature_w_per_m_k": 1.1}, "thermodynamics": {"method": "Our harmonic sums over the same r²SCAN+rVV10 modes of our DFT code, at constant volume.", "known_error": "They weren't checked against measurements. They leave out anharmonicity, expansion, the glass transition and the configurational entropy.", "heat_capacity_j_per_g_k": {"100 K": 0.213, "150 K": 0.312, "200 K": 0.389, "250 K": 0.448, "300 K": 0.492, "400 K": 0.549, "500 K": 0.581, "600 K": 0.601}, "vibrational_entropy_at_300_k_j_per_k_and_mole_of_atoms": 20.2, "zero_point_energy_mev_per_atom": 68.7}, "vibrations": {"method": "Our sums over the same harmonic r²SCAN+rVV10 modes and Allen–Feldman diffusivities of our DFT code, with the cells pooled. A participation ratio is 1 where all atoms share a mode's energy equally.", "known_error": "They weren't checked against measurements. In four cells of various glasses, VASP's wavenumbers agreed within about 5 cm⁻¹ (root mean square). So small a cell describes the lowest band poorly, and overstates a localised mode's participation ratio.", "columns": ["per cent of the modes", "their mean diffusivity in mm²/s", "per cent of the conductivity at 300 K", "their mean participation ratio at Γ", "per cent of the infrared intensity at Γ, by the Born charges of every cell"], "by_wavenumber_per_cm": {"0 to 50": [1.4, 0.962, 5.4, 0.19, 0.2], "50 to 100": [7.6, 0.51, 15.9, 0.32, 0.9], "100 to 150": [11.1, 0.447, 19.9, 0.38, 1.7], "150 to 200": [10.5, 0.398, 16.3, 0.41, 3.2], "200 to 250": [8.8, 0.35, 11.5, 0.42, 5.4], "250 to 300": [7.8, 0.296, 8.3, 0.42, 5.2], "300 to 350": [7.2, 0.228, 5.6, 0.39, 5.8], "350 to 400": [5.4, 0.17, 2.9, 0.29, 6.1], "400 to 450": [3.7, 0.133, 1.5, 0.19, 8.1], "450 to 500": [4.7, 0.171, 2.2, 0.18, 13.3], "500 to 550": [5.1, 0.191, 2.5, 0.2, 12.4], "550 to 600": [5.6, 0.19, 2.4, 0.21, 12.0], "600 to 650": [5.7, 0.182, 2.1, 0.2, 9.5], "650 to 700": [4.9, 0.183, 1.7, 0.18, 7.3], "700 to 750": [4.8, 0.159, 1.2, 0.15, 4.8], "750 to 800": [3.6, 0.098, 0.5, 0.09, 2.3], "800 to 850": [1.7, 0.045, 0.1, 0.04, 1.4], "850 to 900": [0.3, 0.009, 0.0, 0.02, 0.3], "900 to 950": [0.1, 0.021, 0.0, 0.01, 0.1]}}, "dielectric_response": {"method": "Perturbation theory in r²SCAN+rVV10 by our DFT code, on a shifted 2×2×2 mesh, with the ions' part from the harmonic modes at Γ. One soft mode can dominate that part in a cell, so these are medians over every cell.", "known_error": "These weren't themselves checked against measurements. In 356 oxide cells both constants were a median 2% above those of a method in VASP, whose static constant erred by about 25% against measured oxides. That one was 1.6 to 1.8 times too high for five of nine films with much La or Zr, and only 0.4 to 0.6 of the four highest measured constants, those of Nb₂O₅, SrTa₂O₆, LaLuO₃ and a bismuth borate.", "electronic_dielectric_constant": 3.61, "static_dielectric_constant": 11.0, "mean_born_charges_e": {"Ga": 2.89, "O": -1.96, "Zn": 2.12}}, "run_times": ["r²SCAN+rVV10 relaxation, perturbation theory with a field and Allen–Feldman sums in our DFT code, 6 runs (100 atoms): 569 to 651 s each on 16 vCPUs (AMD EPYC, Intel Xeon)."]}